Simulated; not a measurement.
{"formula": "Au(SeO3)Cl", "space_group": "P-1", "property": "point defect", "of": {"defect": "Cl vacancy", "site": ["Cl", "2i", 0.2719, 0.1992, 0.432]}, "method": {"name": "HSE06 supercell at one k-point, with the atoms held where r²SCAN+rVV10 left them after a search in PBEsol, and corrected for its size", "program": "VASP 6.6.1, with our DFT code for the band gap and the permittivities, and pydefect 0.10.1 for the correction", "known_error": "Seven anion vacancies' levels were 0.5 eV from measured ones on average."}, "notes": ["The remaining notes are on the crystal's structure and ground state.", "In our tests on compounds of Rh, Ir, Pd, Pt or Au with oxygen or a halogen, the gap in r²SCAN+rVV10 was typically 30 to 50% narrower than HSE06's, which may itself be too wide."], "caution": "Some of these results are doubtful; see the notes after them.", "structure": {"cell": {"a": 4.171, "b": 9.725, "c": 10.543, "alpha": 80.25, "beta": 87.65, "gamma": 86.92}, "sites": [["Au", "1a", 0, 0, 0], ["Au", "1b", 0, 0, 0.5], ["Au", "2i", 0.003, 0.5801, 0.1864], ["Se", "2i", 0.2212, 0.7134, 0.8982], ["Se", "2i", 0.3072, 0.1337, 0.7263], ["Cl", "2i", 0.2719, 0.1992, 0.432], ["Cl", "2i", 0.357, 0.497, 0.654], ["O", "2i", 0.0288, 0.7628, 0.2457], ["O", "2i", 0.0864, 0.0043, 0.6831], ["O", "2i", 0.0695, 0.3982, 0.1261], ["O", "2i", 0.0886, 0.1706, 0.0699], ["O", "2i", 0.3447, 0.6468, 0.0502], ["O", "2i", 0.3766, 0.0459, 0.8788]], "relaxed_in": "r²SCAN+rVV10", "starting_structure": "a measured one from the Crystallography Open Database"}, "values": {"host_band_gap_eV": 2.75, "stable_charges": [1, 0], "further_charges_may_be_stable": true, "transition_levels": [{"charges": "+1/0", "above_valence_band_eV": 0.8, "below_conduction_band_eV": 1.95}]}, "ground_state": {"method": "r²SCAN+rVV10", "program": "our DFT code", "energy_above_hull_meV_per_atom": 0, "magnetic_order": "none"}, "notes_on_the_results": {"notes": ["Charges from +1 to −1 were calculated, in a supercell of 72 atoms whose images lie 10.8 Å apart. There, at one mean-value k-point, away from Γ, VASP relaxed six defect structures with PBEsol, and then, with r²SCAN+rVV10, the best at each charge that the defect held. A relaxation stops, often at its first step in the second functional, once it is predicted to gain under 4 meV more in the first or 8 meV in the second, and that gain is counted. One that runs out of steps may have up to 50 meV left. The size correction (after Kumagai and Oba) uses a static permittivity of 4.0 to 8.3 by axis. Of two sites it is on the one that is lowest at a charge of +1, by 0.13 eV in PBEsol. Its other charges were started only there, and on another site its levels may differ.", "VASP then ran HSE06 on two of the defect's structures and on the perfect cell, with the atoms held. Those are the states that were stable in r²SCAN or might become so, and the hybrid hasn't tested any other charge. The valence-band top is the perfect cell's highest level, moved by r²SCAN's step from its k-point to the true top, and the gap of 2.8 eV is HSE06's by our DFT code. These values leave out spin–orbit coupling, which hardly changes the ground state's gap.", "As the Fermi level rises through the gap, the defect's charge seems to go from +1 to 0. (+1/0) lies 0.80 eV above the valence-band top and 1.95 eV below the conduction-band bottom. No negative state was found to be stable in the gap.", "Counting from the valence-band top, the study from r²SCAN+rVV10's energies, in the same gap, has (+1/0) at 0.90 eV.", "At a charge of +1, its nearest Au (at first 2.29 Å away) moves about 0.35 Å outwards. At a charge of 0, with one unpaired electron and 86% of the atoms' spin on one Au and one Cl, its nearest Au (at first 2.29 Å away) moves by under 0.05 Å on average.", "The study in r²SCAN has these doubts, which the hybrid hasn't tested. A separate search, for the crystal's doping limits, found this defect lower, with a formation energy at the valence-band top of 3.58 eV at a charge of −1, though perhaps on another site. So a stable charge or a level may be missing or wrong here.", "HSE06 often makes so wide a gap too narrow, by a few tenths of an eV or, in the widest, by over 2 eV, so levels may lie further from one edge or both than is given, and one just inside the true gap may be missed."]}, "run_times": {"this_property": ["Our DFT code, r²SCAN single point (24 atoms, 24 k-points): 25 s on 4 vCPUs (AMD EPYC).", "Our DFT code, r²SCAN single point (24 atoms, 96 k-points): 20 s on 16 vCPUs (AMD EPYC).", "Our DFT code, r²SCAN single point with band energies, 3 runs (24 atoms, 24 k-points): from 13 s (bands at 30 k-points) to 21 s (bands at 109 k-points) on 16 vCPUs (AMD EPYC), summing to 54 s.", "Our DFT code, HSE06 single point with band energies (24 atoms, 24 k-points, bands at 1 k-point): 4.6 min on 16 vCPUs (Intel Xeon).", "Our DFT code, r²SCAN single point with band energies (24 atoms, 56 k-points, bands at 4 k-points): 14 s on 16 vCPUs (Intel Xeon).", "Our DFT code, r²SCAN DFPT Γ-point phonons, permittivity and Born charges with their ground state (24 atoms, 40 k-points, further k-points of its own for the field's response): 4.0 min on 16 vCPUs (Intel Xeon).", "pydefect, finite-size charge corrections, 6 runs: 2 to 3 s each on 4 vCPUs, summing to 13 s.", "Its runs, timed or not, include those on the perfect crystal, and the semilocal search for the defect's structures."]}}